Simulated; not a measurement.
{"formula": "HoVO4", "space_group": "I4_1/amd", "property": "the elastic constants, and the bulk, shear and Young's moduli", "method": {"name": "small strains, starting from the crystal as relaxed in optB86b-vdW", "program": "VASP 6.6.1", "run_in": "optB86b-vdW", "as_run": ["VASP strained the relaxed crystal, in optB86b-vdW."], "in_general": "The cell is strained slightly along each independent direction, its atoms are relaxed, and the elastic constants are read from the stresses, in the ground state's own method and magnetic order. The moduli are Hill's means for a dense polycrystal at 0 K. They say how a perfect crystal gives at first, and nothing of when it yields or breaks. Our DFT code, VASP or ABINIT gives the forces and stresses, and our own scripts fit the constants to them. Outside our DFT code they also relax the atoms, and they correct VASP's stress for its cutoff.", "caveats": ["Our PAW files hold the 4f electrons of Ho in the core, as those of a trivalent ion, so its 4f moments and levels are left out unless a method treats that shell by name."]}, "notes": ["VASP strained the relaxed crystal, in optB86b-vdW."], "caution": "Some of these results are doubtful; see the notes after them.", "structure": {"origin_choice": 2, "cell": {"a": 7.107, "c": 6.262}, "sites": [["Ho", "4a", 0, 0.75, 0.125], ["V", "4b", 0, 0.25, 0.375], ["O", "16h", 0, 0.0646, 0.1999]], "relaxed_in": "optB86b-vdW", "starting_structure": "a measured one from the Crystallography Open Database"}, "values": {"bulk_modulus_in_GPa": 142, "shear_modulus_in_GPa": 53, "Young's_modulus_in_GPa": 141}, "notes_on_the_results": {"notes": ["Elastic constants in GPa (atoms relaxed under strains of about 1%, x along a and y in the plane of a and b): C₁₁ = 261, C₁₂ = 52.1, C₁₃ = 87.8, C₃₃ = 316, C₄₄ = 47.0, C₆₆ = 18.0.", "A polycrystal, by Hill's mean: bulk modulus 142 GPa, shear modulus 52.7 GPa, Young's modulus 141 GPa, Poisson's ratio 0.33. The crystal is so anisotropic that the mean is only a rough guide, since Reuss's and Voigt's bounds put the shear modulus between 42.4 and 63.0 GPa."]}, "run_times": {"this_calculation": ["The learned potential PET-OMat, finite-difference Hessian to precondition DFT's relaxation, 4 runs (12 atoms): 12 to 14 s each on 4 vCPUs (AMD EPYC), summing to 53 s.", "VASP, optB86b-vdW relaxation in a fixed cell for the elastic constants, 4 runs (12 atoms, 5×5×5 k-mesh): from 2.6 min (3 steps) to 5.3 min (4 steps) on 16 vCPUs (AMD EPYC), summing to 15 min.", "Together these used 4.0 vCPU-hours."]}}